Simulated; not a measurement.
{"series": "Permittivity and gap: a (111) superlattice of perovskite SrTiO₃ and SrZrO₃, stress-free", "what_changes": "the number of planes of each", "about": "These values are gathered from the members' own records, and the series may have further members that aren't given here. A pair of members is compared in the methods that have both. The methods disagree on it if two put it in opposite orders, each by more than any stated margin, and it's otherwise too close to tell if one is within that margin. Signs are counted likewise. A percentage is null where the mean size is within the margin. Agreement between methods doesn't show that they're right.", "quantities": [{"quantity": "1000 over the mean static permittivity", "methods_and_checks": [{"for": ["SrTiO₃ alone"], "about": "DFT in VASP at 0 K, in small ordered cells, from structures that the learned potential PET-MAD proposed. Each functional has its own relaxations. A ferroelectric cell's permittivity is that of one frozen domain. So a dopant or strain that makes it more polar can lower it here, and yet raise it at room temperature, by bringing the Curie point nearer. No such permittivity has a check against measurements. Of the checks against measurements that bear on such cells, r²SCAN+rVV10 passed 2 and missed 2, as the members' records say. Undoped SrTiO₃ is slightly ferroelectric here in r²SCAN+rVV10 and PBEsol, but not in the LDA, so a change that undoes this can raise its permittivity. The real crystal isn't polar even when cold, because of its ions' quantum motion, which is left out here."}, {"for": ["3 and 1", "1 and 1", "2 and 2"], "about": "DFT in VASP at 0 K, in small ordered cells, from structures that the learned potential PET-MAD proposed. Each functional has its own relaxations. A ferroelectric cell's permittivity is that of one frozen domain. So a dopant or strain that makes it more polar can lower it here, and yet raise it at room temperature, by bringing the Curie point nearer. No such permittivity has a check against measurements. Of the checks against measurements that bear on such cells, r²SCAN+rVV10 passed 2 and missed 2, as the members' records say. None was of a superlattice. Undoped SrTiO₃ is slightly ferroelectric here in r²SCAN+rVV10 and PBEsol, but not in the LDA, so a change that undoes this can raise its permittivity. The real crystal isn't polar even when cold, because of its ions' quantum motion, which is left out here."}, {"for": ["1 and 3"], "about": "DFT in VASP at 0 K, in small ordered cells, from structures that the learned potential PET-MAD proposed. Each functional has its own relaxations. A ferroelectric cell's permittivity is that of one frozen domain. So a dopant or strain that makes it more polar can lower it here, and yet raise it at room temperature, by bringing the Curie point nearer. No such permittivity has a check against measurements. Of the checks against measurements that bear on such cells, r²SCAN+rVV10 passed 2 and missed none, as the members' records say. None was of a superlattice. Undoped SrTiO₃ is slightly ferroelectric here in r²SCAN+rVV10 and PBEsol, but not in the LDA, so a change that undoes this can raise its permittivity. The real crystal isn't polar even when cold, because of its ions' quantum motion, which is left out here."}], "members": [{"member": "SrTiO₃ alone", "note": "By formal charges, its ions' shifts give a polarisation in µC/cm² of 8.6 in r²SCAN+rVV10, 13.5 in PBEsol and 0 in the LDA. Its own record lists a doubt.", "r²SCAN+rVV10": 1.5, "PBEsol": 3.1, "LDA": 1.5}, {"member": "3 and 1", "r²SCAN+rVV10": 3.9, "PBEsol": 1.4, "LDA": 6.4}, {"member": "1 and 1", "r²SCAN+rVV10": 14.9, "PBEsol": 12.9, "LDA": 16.1}, {"member": "2 and 2", "r²SCAN+rVV10": 8.1, "PBEsol": 6.4, "LDA": 10.6}, {"member": "1 and 3", "r²SCAN+rVV10": 19.4, "PBEsol": 17.3, "LDA": 20.9}], "agreement": {"margin": 0.4, "all methods": {"on_each_member's_sign": {"agree": 5, "disagree": 0}, "on_each_pair's_order": {"agree": 9, "disagree": 1}}, "PBEsol against r²SCAN+rVV10": {"on_each_member's_sign": {"agree": 5, "disagree": 0}, "on_each_pair's_order": {"agree": 9, "disagree": 1}, "mean_difference": -1.34, "mean_absolute_difference_as_percent_of_the_mean_size": 20.7, "mean_absolute_difference_in_changes_between_members_as_percent_of_their_mean_size": 18.4}, "LDA against r²SCAN+rVV10": {"on_each_member's_sign": {"agree": 5, "disagree": 0}, "on_each_pair's_order": {"agree": 10, "disagree": 0}, "mean_difference": 1.54, "mean_absolute_difference_as_percent_of_the_mean_size": 16.1, "mean_absolute_difference_in_changes_between_members_as_percent_of_their_mean_size": 13.5}}}, {"quantity": "the gap, in eV", "methods_and_checks": [{"for": ["SrTiO₃ alone"], "about": "DFT in VASP at 0 K, in small ordered cells, from structures that the learned potential PET-MAD proposed. Each functional has its own relaxations, but for the hybrids and any G₀W₀, which are on the r²SCAN+rVV10 structures. Of the checks against measurements that bear on such cells, HSE06 passed 1 and missed none, as the members' records say."}, {"for": ["3 and 1", "1 and 1", "2 and 2", "1 and 3"], "about": "DFT in VASP at 0 K, in small ordered cells, from structures that the learned potential PET-MAD proposed. Each functional has its own relaxations, but for the hybrids and any G₀W₀, which are on the r²SCAN+rVV10 structures. Of the checks against measurements that bear on such cells, HSE06 passed 1 and missed none, as the members' records say. None was of a superlattice."}], "members": [{"member": "SrTiO₃ alone", "note": "Its own record lists a doubt.", "r²SCAN+rVV10": 2.38, "PBEsol": 2.12, "LDA": 1.98, "HSE06": 3.49, "dielectric-dependent hybrid": 3.42}, {"member": "3 and 1", "r²SCAN+rVV10": 2.68, "PBEsol": 2.28, "LDA": 2.32, "HSE06": 3.8, "dielectric-dependent hybrid": 3.82}, {"member": "1 and 1", "r²SCAN+rVV10": 3.16, "PBEsol": 2.73, "LDA": 2.76, "HSE06": 4.3, "dielectric-dependent hybrid": 4.45}, {"member": "2 and 2", "r²SCAN+rVV10": 3.01, "PBEsol": 2.61, "LDA": 2.64, "HSE06": 4.15, "dielectric-dependent hybrid": 4.29}, {"member": "1 and 3", "r²SCAN+rVV10": 3.45, "PBEsol": 3.01, "LDA": 3.04, "HSE06": 4.6, "dielectric-dependent hybrid": 4.88}], "agreement": {"margin": 0.02, "all methods": {"on_each_member's_sign": {"agree": 5, "disagree": 0}, "on_each_pair's_order": {"agree": 10, "disagree": 0}}, "PBEsol against r²SCAN+rVV10": {"on_each_member's_sign": {"agree": 5, "disagree": 0}, "on_each_pair's_order": {"agree": 10, "disagree": 0}, "mean_difference": -0.386, "mean_absolute_difference_as_percent_of_the_mean_size": 13.1, "mean_absolute_difference_in_changes_between_members_as_percent_of_their_mean_size": 14.9}, "LDA against r²SCAN+rVV10": {"on_each_member's_sign": {"agree": 5, "disagree": 0}, "on_each_pair's_order": {"agree": 10, "disagree": 0}, "mean_difference": -0.388, "mean_absolute_difference_as_percent_of_the_mean_size": 13.2, "mean_absolute_difference_in_changes_between_members_as_percent_of_their_mean_size": 5.0}, "HSE06 against r²SCAN+rVV10": {"on_each_member's_sign": {"agree": 5, "disagree": 0}, "on_each_pair's_order": {"agree": 10, "disagree": 0}, "mean_difference": 1.13, "mean_absolute_difference_as_percent_of_the_mean_size": 38.6, "mean_absolute_difference_in_changes_between_members_as_percent_of_their_mean_size": 3.8}, "dielectric-dependent hybrid against r²SCAN+rVV10": {"on_each_member's_sign": {"agree": 5, "disagree": 0}, "on_each_pair's_order": {"agree": 10, "disagree": 0}, "mean_difference": 1.24, "mean_absolute_difference_as_percent_of_the_mean_size": 42.1, "mean_absolute_difference_in_changes_between_members_as_percent_of_their_mean_size": 35.5}}}, {"quantity": "1000 over the static permittivity normal to the layers", "methods_and_checks": [{"for": ["3 and 1", "1 and 1", "2 and 2"], "about": "DFT in VASP at 0 K, in small ordered cells, from structures that the learned potential PET-MAD proposed. Each functional has its own relaxations. A ferroelectric cell's permittivity is that of one frozen domain. So a dopant or strain that makes it more polar can lower it here, and yet raise it at room temperature, by bringing the Curie point nearer. No such permittivity has a check against measurements. Of the checks against measurements that bear on such cells, r²SCAN+rVV10 passed 2 and missed 2, as the members' records say. None was of a superlattice. Undoped SrTiO₃ is slightly ferroelectric here in r²SCAN+rVV10 and PBEsol, but not in the LDA, so a change that undoes this can raise its permittivity. The real crystal isn't polar even when cold, because of its ions' quantum motion, which is left out here."}, {"for": ["1 and 3"], "about": "DFT in VASP at 0 K, in small ordered cells, from structures that the learned potential PET-MAD proposed. Each functional has its own relaxations. A ferroelectric cell's permittivity is that of one frozen domain. So a dopant or strain that makes it more polar can lower it here, and yet raise it at room temperature, by bringing the Curie point nearer. No such permittivity has a check against measurements. Of the checks against measurements that bear on such cells, r²SCAN+rVV10 passed 2 and missed none, as the members' records say. None was of a superlattice. Undoped SrTiO₃ is slightly ferroelectric here in r²SCAN+rVV10 and PBEsol, but not in the LDA, so a change that undoes this can raise its permittivity. The real crystal isn't polar even when cold, because of its ions' quantum motion, which is left out here."}], "members": [{"member": "3 and 1", "r²SCAN+rVV10": 7.2, "PBEsol": 5.6, "LDA": 9.1}, {"member": "1 and 1", "r²SCAN+rVV10": 16.0, "PBEsol": 14.0, "LDA": 17.4}, {"member": "2 and 2", "r²SCAN+rVV10": 12.7, "PBEsol": 10.9, "LDA": 14.1}, {"member": "1 and 3", "r²SCAN+rVV10": 21.6, "PBEsol": 19.2, "LDA": 22.5}], "agreement": {"margin": 0.4, "all methods": {"on_each_member's_sign": {"agree": 4, "disagree": 0}, "on_each_pair's_order": {"agree": 6, "disagree": 0}}, "PBEsol against r²SCAN+rVV10": {"on_each_member's_sign": {"agree": 4, "disagree": 0}, "on_each_pair's_order": {"agree": 6, "disagree": 0}, "mean_difference": -1.95, "mean_absolute_difference_as_percent_of_the_mean_size": 13.6, "mean_absolute_difference_in_changes_between_members_as_percent_of_their_mean_size": 5.6}, "LDA against r²SCAN+rVV10": {"on_each_member's_sign": {"agree": 4, "disagree": 0}, "on_each_pair's_order": {"agree": 6, "disagree": 0}, "mean_difference": 1.4, "mean_absolute_difference_as_percent_of_the_mean_size": 9.7, "mean_absolute_difference_in_changes_between_members_as_percent_of_their_mean_size": 6.5}}}, {"quantity": "the permittivity between fields of ±1 MV/cm normal to the layers", "methods_and_checks": [{"for": ["3 and 1", "1 and 1", "2 and 2"], "about": "DFT in VASP at 0 K, in small ordered cells, from structures that the learned potential PET-MAD proposed. Each functional has its own relaxations. Of the checks against measurements that bear on such cells, r²SCAN+rVV10 passed none and missed 1, as the members' records say. None was of a superlattice."}, {"for": ["1 and 3"], "about": "DFT in VASP at 0 K, in small ordered cells, from structures that the learned potential PET-MAD proposed. Each functional has its own relaxations. For such cells it has no check against measurements."}], "members": [{"member": "3 and 1", "r²SCAN+rVV10": 128.0, "PBEsol": 152.0, "LDA": 106.0}, {"member": "1 and 1", "r²SCAN+rVV10": 62.0, "PBEsol": 70.0, "LDA": 56.8}, {"member": "2 and 2", "r²SCAN+rVV10": 77.4, "PBEsol": 89.9, "LDA": 70.7}, {"member": "1 and 3", "r²SCAN+rVV10": 46.1, "PBEsol": 51.6, "LDA": 44.3}], "agreement": {"margin": 3.2, "all methods": {"on_each_member's_sign": {"agree": 4, "disagree": 0}, "on_each_pair's_order": {"agree": 6, "disagree": 0}}, "PBEsol against r²SCAN+rVV10": {"on_each_member's_sign": {"agree": 4, "disagree": 0}, "on_each_pair's_order": {"agree": 6, "disagree": 0}, "mean_difference": 12.5, "mean_absolute_difference_as_percent_of_the_mean_size": 15.9, "mean_absolute_difference_in_changes_between_members_as_percent_of_their_mean_size": 23.0}, "LDA against r²SCAN+rVV10": {"on_each_member's_sign": {"agree": 4, "disagree": 0}, "on_each_pair's_order": {"agree": 6, "disagree": 0}, "mean_difference": -8.93, "mean_absolute_difference_as_percent_of_the_mean_size": 11.4, "mean_absolute_difference_in_changes_between_members_as_percent_of_their_mean_size": 23.8}}}]}